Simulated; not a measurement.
{"formula": "LiMnVF6", "space_group": "P4_2nm", "property": "surface energy and band edges", "of": {"face": "(1 0 1)", "terminations": ["MnF, with F at 0.21 Å beneath it as cut", "LiF, with F at 0.23 Å beneath it as cut"]}, "method": {"name": "r²SCAN+U (U = 1.7 eV on Mn and 1 eV on V) on a slab", "program": "dft"}, "notes": ["The cut breaks 8.0 Li–F (2.03 to 2.09 Å) and 8.0 Mn–F (2.08 to 2.12 Å) bonds per nm², for the two new faces together.", "The slab's two sides differ, so its energy and stress are their means, and any pair of numbers is in the order of the terminations.", "With a U, the d or f electrons at a face may have several states, and no other was sought.", "The slab is bare and stoichiometric. A learned potential (PET-OMat) chose its cut.", "The remaining notes are on the crystal's structure and ground state.", "A real form can lie above another if it is made at high pressure or temperature. DFT can also misrank two forms, as r²SCAN puts rutile above anatase, and hcp Co above bcc.", "In our tests on five chlorides and bromides, the gap in r²SCAN with a U was up to 1.5 eV too narrow. We have tested no fluoride, whose gap may be several eV too narrow.", "r²SCAN+U can choose the wrong magnetic order, or give one to a crystal that really has none."], "caution": "Some of these results are doubtful; see the notes after them.", "structure": {"cell": {"a": 4.722, "c": 9.406}, "sites": [["Li", "2a", 0, 0, 0], ["Mn", "2a", 0, 0, 0.3339], ["V", "2a", 0, 0, 0.6676], ["F", "4c", 0.1885, 0.1885, 0.8272], ["F", "4c", 0.1965, 0.1965, 0.5128], ["F", "4c", 0.2107, 0.2107, 0.1648]], "relaxed_in": "r²SCAN+U (U = 1.7 eV on Mn and 1 eV on V)", "starting_structure": "a measured one from the Crystallography Open Database", "slab": {"atoms": 90, "thickness_A": 21.1, "surface_cell": {"a": 4.72, "b": 10.52, "gamma": 90.0}}}, "values": {"mean_surface_energy_J_per_m2": null, "ionisation_energy_eV": null, "electron_affinity_eV": null}, "ground_state": {"method": "r²SCAN+U", "program": "dft", "energy_above_hull_meV_per_atom": 8, "magnetic_order": "antiferromagnetic"}, "notes_on_the_results": {"notes": ["Those differ slightly, which adds to the error of any difference between the runs, and can by itself fail a check.", "As cut, the slab has an electric field inside, from a polar cut or from charge that passes between its sides, and it wasn't relaxed. Another termination of this face needn't have one. Such a field tilts a slab's levels, and makes its energy depend on its thickness. So its figures are unreliable, and none is given as a value.", "The remaining notes are on the crystal's structure and ground state.", "The crystal lies 8 meV per atom above another structure of this formula, a measured one (COD 4030184) in space group P321."], "on_the_method": {"known_error": "None applies, since it gives no value."}}, "run_times": {"this_property": ["The learned potential PET-OMat, first guess at the structure, which DFT may not use (18 atoms): 11 s on 4 vCPUs (AMD EPYC).", "The learned potential PET-OMat, screening and relaxations of candidate slabs, 5 runs: from 41 s (at most 96 atoms, 1 face) to 4.6 min (at most 96 atoms, 12 faces) on 16 vCPUs, summing to 9.5 min.", "r²SCAN+U relaxation in a fixed cell, 6 runs (spin-polarised): from 21 s (18 atoms, 72 k-points, 5 steps) to 19 min (108 atoms, 6 k-points, cell with vacuum, 11 steps) on 16 vCPUs, summing to 29 min.", "r²SCAN+U single point, 4 runs (18 atoms, spin-polarised): from 33 s (75 k-points) to 61 s (90 k-points) on 4 vCPUs (Intel Xeon), summing to 3.2 min.", "r²SCAN+U single point, 13 runs (spin-polarised): from 14 s (54 atoms, 6 k-points, cell with vacuum) to 64 min (90 atoms, 72 k-points, cell with vacuum) on 16 vCPUs, summing to 2.3 h.", "r²SCAN+U single point with band energies, 2 runs (15 k-points, spin-polarised, cell with vacuum): 5.9 min (90 atoms, bands at 22 k-points) and 7.4 min (108 atoms, bands at 17 k-points) on 16 vCPUs (Intel Xeon).", "r²SCAN+U single point with band energies (18 atoms, 75 k-points, bands at 1 k-point, spin-polarised): 39 s on 4 vCPUs (Intel Xeon).", "HSE06 single point with band energies (18 atoms, 75 k-points, bands at 3 k-points, spin-polarised): 63 s on 16 vCPUs (Intel Xeon).", "HSE06 single point, with its SCF unconverged, 2 runs (72 atoms, 6 k-points, spin-polarised, cell with vacuum): 16 to 30 min each on 32 vCPUs (Intel Xeon).", "r²SCAN+U single point, with its SCF unconverged (54 atoms, 25 k-points, spin-polarised, cell with vacuum): 22 min on 16 vCPUs (Intel Xeon).", "r²SCAN+U single point, with its SCF unconverged (54 atoms, 25 k-points, spin-polarised, cell with vacuum): 3.5 h on 32 vCPUs (Intel Xeon).", "r²SCAN+U single point (54 atoms, 25 k-points, spin-polarised, cell with vacuum): 3.3 min on 16 vCPUs (AMD EPYC).", "r²SCAN+U single point (54 atoms, 144 k-points, spin-polarised, cell with vacuum): 84 min on 32 vCPUs (Intel Xeon).", "HSE06 single point (54 atoms, 6 k-points, spin-polarised, cell with vacuum): 93 min on 16 vCPUs (Intel Xeon).", "Together these used 266 vCPU-hours.", "These runs were for 5 cuts of its faces together."]}}